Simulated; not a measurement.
{"formula": "Sc3Fe2Zn", "space_group": "P4/mmm", "property": "magnetic ordering temperature, exchange couplings and magnons", "method": {"name": "r²SCAN linear response, with a classical Monte Carlo", "program": "The DFT code and UppASD 6.0.2"}, "notes": ["These values belong to the calculated collinear order, which may well not be the real one, and another order would have others.", "The spins are turned slightly, with all the electrons free to relax, and the energy is mapped on E = −Σ J e·e over pairs of unit vectors, so a positive J favours parallel spins.", "The Curie–Weiss temperature is much rougher than an ordering temperature, and can have the wrong sign where couplings compete.", "A coupling's neighbours are the number of such pairs that an atom of its first site has, on average.", "An element's sites are numbered as they come in the structure.", "The remaining notes are on the crystal's structure and ground state.", "r²SCAN puts the magnetic metals Cr, Fe and Co too low in energy beside many of their compounds, so one that has been made can seem unstable, most of all where that element is among its competing phases.", "r²SCAN can give a metal moments that are too large, or that the real one lacks, and can choose the wrong order."], "caution": "Some of these results are doubtful; see the notes after them.", "structure": {"cell": {"a": 3.348, "c": 9.393}, "sites": [["Sc", "1a", 0, 0, 0], ["Sc", "2g", 0, 0, 0.3201], ["Fe", "2h", 0.5, 0.5, 0.1417], ["Zn", "1d", 0.5, 0.5, 0.5]], "relaxed_in": "r²SCAN", "starting_structure": "a calculated one from the Alexandria database"}, "values": {"curie_temperature_K": 788, "mean_field_temperature_K": 1480, "curie_weiss_temperature_K": 1480, "model_keeps_the_order": true, "magnon_bandwidth_meV": 809, "mean_spins_with_what_they_induce_μB": {"Fe": 1.54}, "chief_couplings": [{"pair": "Fe–Fe", "distance_Å": 2.66, "neighbours": 1, "J_meV": 147.8}, {"pair": "Fe–Fe", "distance_Å": 3.35, "neighbours": 4, "J_meV": 43.2}, {"pair": "Fe–Fe", "distance_Å": 4.28, "neighbours": 4, "J_meV": 6.9}, {"pair": "Fe–Fe", "distance_Å": 4.74, "neighbours": 4, "J_meV": 5.6}, {"pair": "Fe–Fe", "distance_Å": 5.43, "neighbours": 4, "J_meV": -3.6}, {"pair": "Fe–Fe", "distance_Å": 6.7, "neighbours": 4, "J_meV": 6.8}, {"pair": "Fe–Fe", "distance_Å": 10.52, "neighbours": 8, "J_meV": 0.5}]}, "ground_state": {"method": "r²SCAN", "program": "dft", "energy_above_hull_meV_per_atom": 130, "magnetic_order": "ferromagnetic", "kind_of_order_is_decided_in_this_method": false}, "notes_on_the_results": {"notes": ["In this calculation it is a metal. The moments on Sc1 (0.58 μB), Sc2 (0.46 μB) and Zn (0.11 μB) count as induced, and not as spins. Induced moments are by Hirshfeld's partitioning.", "All of one atom's couplings add up to: Fe +383 meV. The model fades them out between 12 and 24 Å, and each sum is of the faded ones, though the chief couplings are given whole.", "In the model this order is stable against every small turn, so no spiral, canting or other order lies lower.", "In one direction its order has next to no stiffness, since its layers or chains are hardly coupled or since couplings cancel, and a lone layer or chain of such spins never quite orders. So the Monte Carlo's figure is only an estimate: the temperature at which the order spreads across the finite sample that was simulated, or across one of its layers. Whether and where the real crystal orders would depend on its anisotropy and on quantum fluctuations, which are left out.", "The magnons are from linear spin-wave theory without anisotropy, and some spins twist almost freely, at least in one direction, so no stiffness is given for the long waves. The higher magnons would be broadened by the electrons' spin flips.", "The response is on a k-mesh of 972 points, with a smearing of 0.1 eV.", "A metal's distant couplings converge slowly. In our test on 142 metals of up to 16 atoms, by the force theorem, a k-mesh 1.5 times as fine, with the couplings faded out by 36 Å, changed the mean-field temperature by a median 1%. It changed those stiffnesses and magnon speeds that we would give as values by a median 3%, and one in ten by over 14%, and it reversed the order's stability against small turns in 9 of the metals.", "The remaining notes are on the crystal's structure and ground state.", "The magnetic order is undecided, since the lowest states are too close to rank with confidence."]}, "run_times": {"this_property": ["r²SCAN single point (6 atoms, 128 k-points, spin-polarised, light settings): 8 s on 4 vCPUs (Intel Xeon).", "r²SCAN single point with exchange couplings (6 atoms, 972 k-points, spin-polarised): 5.9 min on 4 vCPUs (Intel Xeon).", "UppASD, classical Heisenberg Monte Carlo temperature scan with the model's ground state and spin waves (2 spins and 1,109 couplings per cell, supercells of some thousands of spins): 10 min on 2 vCPUs (AMD EPYC).", "Together these used 44 vCPU-minutes."]}}